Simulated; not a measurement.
{"formula": "CsKGeS3", "space_group": "C2/m", "property": "Bader charges", "method": {"name": "r²SCAN+rVV10, with Bader's analysis of the density", "program": "our DFT code", "known_error": "In our tests on over 100 crystals, our DFT code's and VASP's mean charges of an element differed by 0.01 e in the median, and by about 0.3 e at most, in perchlorates, where our DFT code's match a calculation with all the electrons."}, "notes": ["Sites are numbered by element in the order of the structure's list, and are given only where an element's atoms differ by 0.05 e or more.", "A Bader charge is not an oxidation state: in a salt it's usually smaller, and in an alloy it also counts how the atoms share the space.", "Our own script averages the atoms' charges, and gives any maximum of the density on a bond between two like atoms of a non-metal or metalloid to those atoms.", "The remaining notes are on the crystal's structure and ground state.", "The gap in r²SCAN+rVV10 is typically 20 to 30% too narrow, by our tests."], "values": {"mean_charges_e": {"Cs": 0.82, "K": 0.84, "Ge": 1.41, "S": -1.02}, "charges_of_unlike_sites_e": {"S1": -0.95, "S2": -1.05, "S3": -1.07}, "mean_basin_volumes_Å3": {"Cs": 38.1, "K": 22.3, "Ge": 13.3, "S": 35.9}}, "structure": {"cell": {"a": 13.515, "b": 6.918, "c": 9.805, "beta": 127.63}, "sites": [["Cs", "4i", 0.1979, 0, 0.8195], ["K", "4i", 0.4192, 0, 0.6405], ["Ge", "4i", 0.1253, 0, 0.1913], ["S", "4g", 0, 0.2423, 0], ["S", "4i", 0.123, 0, 0.4088], ["S", "4i", 0.3072, 0, 0.2489]], "relaxed_in": "r²SCAN+rVV10", "starting_structure": "a calculated one, made by putting other elements into a structure from the Materials Project or the Crystallography Open Database and relaxing it with the learned potential PET-OMat"}, "ground_state": {"method": "r²SCAN+rVV10", "program": "our DFT code", "energy_above_hull_meV_per_atom": 0, "magnetic_order": "none"}, "run_times": {"this_property": ["Our DFT code, r²SCAN+rVV10 single point with Bader charges (12 atoms, 108 k-points): 17 s on 16 vCPUs (Intel Xeon)."]}}